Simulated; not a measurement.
{"formula": "Nb2AuGa3", "space_group": "P6_3/mmc", "property": "relaxed structure and formation energy", "method": {"name": "r²SCAN", "program": "our DFT code", "known_error": "On alloys and other crystals with few anions or none in our tests, it missed measured formation enthalpies by 0.05 eV per atom and volumes by 1.5% on average. Its competing phases and elements may have used any of our builds. Put on one zero, their energies agreed within 0.13 meV per atom in nine of ten, but about one magnetic run in fifty ended in another state."}, "notes": ["A learned potential took the relaxation's first steps, and DFT finished it. No distortion of lower symmetry was looked for, except any that an order of spins or orbitals brings, so the crystal may be unstable against one.", "The values with spin–orbit coupling rest on a further run, with no atom moved. All the others leave it out. In our tests on six compounds, our DFT code and VASP differed by 0.01 eV per atom on average in the coupling's effect on the formation energy.", "The hull is built from a list of measured and predicted phases of these elements, in the same method. Most of those were relaxed by a learned potential and then loosely by DFT, which in a few left the potential's cell as it was.", "In our tests the cohesive energies of 22 transition metals missed by 0.4 eV per atom on average, and a compound carries its elements' errors in proportion.", "The states at the Fermi level are averaged over about 0.1 eV.", "The formation energy is relative to bcc Nb, fcc Au and α-Ga.", "Our list of phases has no other structure of this formula, so none was compared."], "values": {"formation_energy_eV_per_atom": -0.33, "energy_above_hull_meV_per_atom": 25, "cohesive_energy_eV_per_atom": 4.46, "band_gap_eV": 0.0, "states_at_fermi_level_per_eV_per_atom": 0.23, "unenhanced_sommerfeld_coefficient_mJ_per_K2_per_mol_of_atoms": 0.55, "density_g_per_cm3": 10.31, "volume_Å3_per_atom": 15.9, "magnetic_order": "none", "formation_energy_with_spin_orbit_eV_per_atom": -0.344, "band_gap_with_spin_orbit_eV": 0.0, "states_at_fermi_level_with_spin_orbit_per_eV_per_atom": 0.24, "dimensions_of_bonding": 3, "is_polar": false, "nearest_neighbours_Å": {"Ga–Ga": 2.47, "Au–Ga": 2.58, "Nb–Nb": 2.87}, "neighbours": {"Nb": "4 Nb (1 at 2.87 and 3 at 3.24 Å), 9 Ga (6 at 2.96 and 3 at 3.01 Å) and 3 Au at 3.06 Å", "Au": "6 Ga at 2.58 Å and 6 Nb at 3.06 Å [icosahedron]", "Ga": "4 Ga (2 at 2.47 and 2 at 2.72 Å), 2 Au at 2.58 Å and 6 Nb (4 at 2.96 and 2 at 3.01 Å) [icosahedron]"}, "lowest_mixture_of_other_formulas": [{"formula": "Nb3Ga2", "space_group": "P4/mbm", "share_of_atoms": 0.417, "formation_energy_eV_per_atom": -0.449, "structure_is_from": "the Materials Project"}, {"formula": "AuGa", "space_group": "Pnma", "share_of_atoms": 0.333, "formation_energy_eV_per_atom": -0.219, "structure_is_from": "the Materials Project"}, {"formula": "NbGa2", "space_group": "Pnma", "share_of_atoms": 0.25, "formation_energy_eV_per_atom": -0.378, "structure_is_by_analogy": true}], "energy_above_that_mixture_meV_per_atom": 25}, "structure": {"cell": {"a": 5.189, "c": 8.18}, "sites": [["Nb", "4f", "1/3", "2/3", 0.0749], ["Au", "2a", 0, 0, 0], ["Ga", "6h", 0.8251, 0.6502, 0.25]], "relaxed_in": "r²SCAN", "before_relaxation": {"source": "a calculated one from the Alexandria database", "space_group": "P6_3/mmc", "cell": {"a": 5.228, "c": 8.27}, "sites": [["Nb", "4f", "1/3", "2/3", 0.0749], ["Au", "2a", 0, 0, 0], ["Ga", "6h", 0.825, 0.65, 0.25]]}}, "notes_on_the_results": {"notes": ["No lower state came from starting with parallel spins.", "It has no gap, as the valence and conduction bands overlap, by at least 0.50 eV.", "With spin–orbit coupling it has no gap, as the valence and conduction bands overlap by at least 0.47 eV. Without it there is none, as they overlap by at least 0.50 eV. The two overlaps come from different k-points, so a change in them needn't all be the coupling's."]}, "run_times": {"relaxation_and_ground_state": ["The learned potential PET-MAD, first guess at the structure, which DFT may not use (12 atoms): 13 s on 4 vCPUs (Intel Xeon).", "Our DFT code, r²SCAN single point, 5 runs (12 atoms): from 8 s (245 k-points, light settings) to 19 s (600 k-points) on 4 vCPUs, summing to 65 s.", "Our DFT code, r²SCAN relaxation, 2 runs (12 atoms): 8 s (245 k-points, 5 steps) and 9 s (600 k-points, 4 steps) on 16 vCPUs (AMD EPYC).", "Our DFT code, r²SCAN single point with band energies, 2 runs (12 atoms, 320 k-points): 11 s (bands at 125 k-points) and 13 s (bands at 329 k-points) on 16 vCPUs (AMD EPYC).", "Our DFT code, r²SCAN single point with band energies, 2 runs (12 atoms, 320 k-points, bands at 23 k-points): 16 to 18 s each on 4 vCPUs (Intel Xeon).", "Our DFT code, r²SCAN single point with density of states (12 atoms, 144 k-points, 1,152-point k-mesh for the density of states): 22 s on 4 vCPUs (Intel Xeon).", "Our DFT code, r²SCAN+SOC single point with density of states (12 atoms, 144 k-points, 1,152-point k-mesh for the density of states): 26 s on 16 vCPUs (AMD EPYC).", "Our DFT code, r²SCAN+SOC single point with band energies (12 atoms, 144 k-points, bands at 12 k-points): 7 s on 16 vCPUs (AMD EPYC).", "Together these used 29 vCPU-minutes."]}}